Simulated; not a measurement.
{"formula": "TlCuAlF6", "space_group": "C2", "property": "refractive index and optical absorption", "method": {"name": "r²SCAN by independent particles, moved to HSE06's gap, without excitons, local fields, phonons or spin–orbit coupling", "program": "dft", "known_error": "We have no test on magnets, and in our tests on 54 other crystals with direct gaps over 1.2 eV, it missed the refractive index measured below the gap by 3% on average."}, "notes": ["The onsets share the error of HSE06's gap. In our tests on 44 magnetic insulators of 3d metals, HSE06 missed the measured gap, mostly an edge of absorption, by 0.7 eV on average, and was usually too wide.", "Coordinates of k are in the reciprocal axes of the conventional cell.", "The remaining notes are on the crystal's structure and ground state.", "r²SCAN can choose the wrong magnetic order, or give one to a crystal that really has none."], "caution": "Some of these results are doubtful; see the notes after them.", "values": {"refractive_index_at_long_wavelengths": 1.49, "electronic_permittivity": 2.22, "refractive_index_at_589_nm": 1.5, "refractive_index_at_589_nm_by_polarisation": {"at 18° from c": 1.49, "along b": 1.5, "at 18° from a": 1.52}, "birefringence_at_long_wavelengths": 0.027, "birefringence_at_589_nm": 0.029, "abbe_number": 56, "onset_of_direct_absorption_at_1_per_μm_eV": 4.07, "onset_above_band_gap_eV": 0.07, "onset_of_direct_absorption_at_10_per_μm_eV": 6.98, "direct_absorption_at_589_nm_per_μm": 0, "efficiency_of_an_ideal_solar_cell_0.5_μm_thick_by_direct_absorption_percent": 0.0}, "structure": {"cell": {"a": 5.094, "b": 9.032, "c": 6.051, "beta": 90.47}, "sites": [["Tl", "2a", 0, 0, 0], ["Cu", "2b", 0, 0.3307, 0.5], ["Al", "2b", 0, 0.666, 0.5], ["F", "4c", 0.136, 0.5215, 0.3334], ["F", "4c", 0.1808, 0.8086, 0.3399], ["F", "4c", 0.2228, 0.1849, 0.3145]], "relaxed_in": "r²SCAN", "starting_structure": "a calculated one from the Alexandria database"}, "ground_state": {"method": "r²SCAN", "program": "dft", "energy_above_hull_meV_per_atom": 43, "magnetic_order": "ferromagnetic", "kind_of_order_is_decided_in_this_method": false}, "notes_on_the_results": {"notes": ["Every transition is moved up by 2.90 eV, which makes the least direct gap 4.07 eV, as in HSE06. The band gap in HSE06 is 4.00 eV, and without phonons nothing is absorbed between the two.", "The transition across r²SCAN's least direct gap, at a point near k = (0.38, 0.01, −0.16), is forbidden or nearly so: its Kane energy 2|p|²/m is under 0.01 eV. No transition at that point up to 3.0 eV higher has a mean Kane energy of 1 eV.", "The polarisations' onsets lie close together: their spread, from where one reaches 1 per μm to where all do, is 0.01 eV.", "Up to 11 eV, the mean ε₂, smoothed by 0.1 eV, has peaks of 0.35 at 5.5 eV, 0.57 at 7.1 eV, 0.47 at 7.7 eV and 2.2 at 9.3 eV.", "The shift exceeds the gap that it corrects, so the strength of the absorption near the edge is uncertain. Where that absorption is strong, the index is uncertain too, even at long wavelengths. In a magnet one shift for all transitions is crude, and those within an ion's own shell, which colour many such crystals, are missing. If p, d or f levels of Tl form a band edge, spin–orbit coupling mixes them, which can brighten a weak or forbidden transition, though not one that parity forbids.", "The remaining notes are on the crystal's structure and ground state.", "The crystal's relaxation began in space group P312 with 9 atoms in the primitive cell, and didn't keep that symmetry.", "The magnetic order is undecided, since the lowest states are too close to rank with confidence.", "Without a U, the gap in r²SCAN of a compound with moments on an open d shell can be several times too narrow."]}, "run_times": {"this_property": ["HSE06 single point with band energies (9 atoms, 48 k-points, bands at 5 k-points, spin-polarised): 58 s on 16 vCPUs (Intel Xeon).", "r²SCAN single point with independent-particle optics (9 atoms, 240 k-points, 60-point k-mesh for the optics, 69 bands, k·p interpolation between the k-points, spin-polarised): 38 s on 16 vCPUs (Intel Xeon).", "r²SCAN single point with independent-particle optics (9 atoms, 240 k-points, 1 k-point for the optics, 13 empty bands, spin-polarised): 31 s on 16 vCPUs (Intel Xeon).", "Together these used 34 vCPU-minutes."]}}